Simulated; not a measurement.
{"formula": "Li2FeCl4", "space_group": "Cmmm", "property": "relaxed structure and formation energy", "method": {"name": "r²SCAN+U (U = 2.5 eV on Fe)", "program": "dft", "known_error": "On oxides and halides with a U in our tests, it missed measured formation enthalpies by 0.03 eV per atom and volumes by 1% on average. Its competing phases and elements may have used any of our builds. Put on one zero, their energies agreed within 0.13 meV per atom in nine of ten, but about one magnetic run in fifty ended in another state."}, "notes": ["A learned potential took the relaxation's first steps, and DFT finished it. No distortion of lower symmetry was looked for, except any that an order of spins or orbitals brings, so the crystal may be unstable against one.", "The hull is built from a list of measured and predicted phases of these elements, in the same method. Most of those were relaxed by a learned potential and then loosely by DFT, which in a few left the potential's cell as it was.", "The energies of the metals with a U, and of O₂, F₂ and Cl₂, each have a shift that is fitted to measured formation enthalpies.", "A label such as Cl1 counts that element's sites, in the structure's order.", "The formation energy is relative to bcc Li, Fe's fitted energy and Cl₂'s fitted energy.", "Its gap is called direct or indirect in the zone of the magnetic cell, which is twice as large as the crystal's primitive cell and folds its bands.", "In our tests on five chlorides and bromides, the gap in r²SCAN with a U was up to 1.5 eV too narrow.", "r²SCAN+U can choose the wrong magnetic order, or give one to a crystal that really has none."], "caution": "Some of these results are doubtful; see the notes after them.", "structure": {"cell": {"a": 7.334, "b": 10.155, "c": 3.66}, "sites": [["Li", "4e", 0.25, 0.25, 0], ["Fe", "2c", 0.5, 0, 0.5], ["Cl", "4g", 0.2654, 0, 0], ["Cl", "4j", 0, 0.2585, 0.5]], "relaxed_in": "r²SCAN+U (U = 2.5 eV on Fe)", "before_relaxation": {"source": "a guess, made by putting other elements into a structure that a learned potential had relaxed, and scaling its cell", "space_group": "Cmmm", "cell": {"a": 7.383, "b": 10.235, "c": 3.588}, "sites": [["Li", "4e", 0.25, 0.25, 0], ["Fe", "2c", 0.5, 0, 0.5], ["Cl", "4g", 0.2759, 0, 0], ["Cl", "4j", 0, 0.2617, 0.5]]}}, "values": {"formation_energy_eV_per_atom": -1.697, "energy_above_hull_meV_per_atom": 5, "band_gap_eV": 3.34, "gap_is_direct": false, "least_direct_gap_eV": 3.37, "density_g_per_cm3": 2.58, "volume_Å3_per_atom": 19.47, "magnetic_order": "antiferromagnetic", "kind_of_order_is_decided_in_this_method": true, "net_moment_μB_per_formula_unit": 0.0, "dimensions_of_bonding": 3, "is_polar": false, "nearest_neighbours_Å": {"Fe–Cl": 2.45, "Li–Cl": 2.54}, "neighbours": {"Li": "6 Cl (2 at 2.54 and 4 at 2.59 Å) [LiCl₆ octahedron, angles 86 to 94°]", "Fe": "6 Cl (2 at 2.45 and 4 at 2.51 Å) [FeCl₆ octahedron, angles 86 to 94°]", "Cl1": "2 Fe at 2.51 Å and 2 Li at 2.54 Å", "Cl2": "1 Fe at 2.45 Å and 4 Li at 2.59 Å"}, "shortest_distances_of_other_pairs_Å": {"Li–Fe": 3.63, "Li–Li": 3.66, "Fe–Fe": 3.66}, "lowest_mixture_of_other_formulas": [{"formula": "Li6FeCl8", "space_group": "Fm-3m", "share_of_atoms": 0.714, "formation_energy_eV_per_atom": -1.89, "structure_is_from": "the Materials Project"}, {"formula": "FeCl2", "space_group": "C2/m", "share_of_atoms": 0.286, "formation_energy_eV_per_atom": -1.209, "structure_is_from": "the Materials Project"}], "energy_above_that_mixture_meV_per_atom": -2}, "notes_on_the_results": {"notes": ["Through its 6 Cl, Li shares edges with 4 Li and 4 Fe, and corners with 6 Li (Li–Cl–Li 175 to 176°). Through its 6 Cl, Fe shares edges with 8 Li and 2 Fe.", "The crystal lies 5 meV per atom above another structure of this formula, one from the Materials Project in space group Imma. That structure has a formation energy of −1.702 eV per atom and 20.0 Å³ per atom, and is listed with 14 atoms in its primitive cell. On its own mesh of k-points, that structure's gap is 3.3 eV in r²SCAN+U (a full calculation may find another magnetic order, and a gap that differs by about 1 eV).", "The relaxed crystal is itself among the listed phases, one built by analogy.", "Occupations of the d shells' natural orbitals, out of 1 for each spin, with U = 2.5 eV on Fe: Fe, majority 1.00 × 5 and minority 0.99, 0.15, 0.09, 0.03 × 2.", "The electrons with a U may settle in several states, and this is the lowest that a search found in this cell."]}, "run_times": {"relaxation_and_ground_state": ["The learned potential PET-OMat, first guess at the structure, which DFT may not use (7 atoms): 8 s on 4 vCPUs (Intel Xeon).", "r²SCAN+U single point, 17 runs: from 5 s (7 atoms, 54 k-points, light settings) to 27 s (28 atoms, 16 k-points, spin-polarised, light settings) on 4 vCPUs, summing to 4.0 min.", "r²SCAN+U single point, 2 runs (spin-polarised): 7 s (28 atoms, 16 k-points, light settings) and 10 s (14 atoms, 144 k-points) on 16 vCPUs (AMD EPYC).", "r²SCAN+U search for the lowest filling of the orbitals, 2 runs (spin-polarised, light settings): 5 s (14 atoms, 8 k-points) and 11 s (7 atoms, 16 k-points) on 4 vCPUs.", "r²SCAN+U relaxation (7 atoms, 80 k-points, spin-polarised, 6 steps): 13 s on 4 vCPUs (AMD EPYC).", "r²SCAN+U single point with band energies, 2 runs (14 atoms, 144 k-points, spin-polarised): 11 s (bands at 23 k-points) and 15 s (bands at 65 k-points) on 16 vCPUs (Intel Xeon).", "Together these used 30 vCPU-minutes."]}}